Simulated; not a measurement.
{"formula": "TiSnS3", "space_group": "Pnma", "property": "Mössbauer parameters", "of": {"nucleus": "119Sn"}, "method": {"name": "r²SCAN+rVV10", "program": "dft", "known_error": "In our tests its isomer shifts missed 27 measured ones by 0.12 mm/s on average, and its splittings were typically a quarter off, and too large for tin(II)."}, "notes": ["The parameters are for atoms at rest. Velocities are for the γ ray of 23.87 keV. The splitting has the sign of eQVzz, for the excited level's tabulated quadrupole moment Q of −132 mb (Stone, IAEA, INDC(NDS)-0833, 2021).", "The isomer shift is against CaSnO₃ or SnO₂, from the density at the nucleus by a straight line that is fitted to the measured shifts of 27 sites. How well it ranks similar crystals hasn't been tested.", "Spin–orbit coupling is left out, which can move the gradients at and beside Sn. In our tests it moved some heavy elements' by next to nothing, and Bi's in Bi₂Se₃ by over half."], "caution": "The crystal's structure or ground state is in some doubt; see the notes after the results.", "structure": {"cell": {"a": 8.971, "b": 3.563, "c": 13.435}, "sites": [["Ti", "4c", 0.1566, 0.25, 0.0477], ["Sn", "4c", 0.0454, 0.25, 0.6714], ["S", "4c", 0.0139, 0.25, 0.8946], ["S", "4c", 0.1795, 0.25, 0.4915], ["S", "4c", 0.2581, 0.25, 0.2146]], "relaxed_in": "r²SCAN+rVV10", "starting_structure": "a calculated one from the Alexandria database"}, "values": {"sites": {"Sn": {"isomer_shift_mm_per_s": 3.29, "quadrupole_splitting_mm_per_s": 1.03, "Vzz_1e21_V_per_m2": -11.7, "asymmetry": 0.57, "Vzz_axis": "at 44° to its shortest bond (to S)"}}}, "ground_state": {"method": "r²SCAN+rVV10", "program": "dft", "energy_above_hull_meV_per_atom": 0, "magnetic_order": "none"}, "notes_on_the_results": {"notes": ["By Löwdin's projections, Sn's valence shell holds 1.77 s and 1.73 p electrons, of which the p orbital along the axis of Vzz holds 0.67 electrons, and the two across it 0.53 each on average. These counts move charge from anions to cations, so they compare only between sites with like neighbours, and to about 0.03 electron. In our tests an imbalance of under 0.2 electron followed the gradient poorly. In a few test crystals an s electron was worth about +3.6 mm/s of shift, and a p electron −0.4.", "The remaining notes are on the crystal's structure and ground state.", "In r²SCAN+rVV10, a gap as narrow as this crystal's is often half the real one, or less."]}, "run_times": {"this_property": ["r²SCAN+rVV10 single point with electric field gradients (20 atoms, 84 k-points): 14 s on 16 vCPUs (AMD EPYC).", "r²SCAN+rVV10 single point (20 atoms, 84 k-points): 14 s on 16 vCPUs (AMD EPYC).", "Together these used 7.5 vCPU-minutes."]}}